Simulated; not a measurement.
{"formula": "CaSi(PO4)2", "space_group": "C2/m", "property": "dielectric response", "method": {"name": "r²SCAN perturbation theory, at 0 K", "program": "dft", "known_error": "In our tests against measurements, in r²SCAN, electronic permittivities of main-group and closed-shell compounds were typically 4% too high (65 crystals)."}, "notes": ["The indices and the reflectance, at normal incidence, hold well below the gap and above the vibrations, and the polarisability is by Clausius and Mossotti's relation. A single permittivity is a mean over directions, and the single index and the reflectance follow from the mean electronic permittivity. The principal indices are listed lowest first, and the birefringence is their spread.", "Tensors have x along a and y in the plane of a and b, and a Born tensor is that of the atom at its site's listed position, with a row for each direction of the field. An element's sites are numbered in the structure's order.", "The listed frequencies are harmonic, at Γ and transverse, with each degenerate set given once. Stability away from Γ wasn't calculated.", "The remaining notes are on the crystal's structure and ground state.", "The gap in r²SCAN is typically 20 to 30% too narrow, by our tests."], "caution": "Some of these results are doubtful; see the notes after them.", "values": {"static_permittivity": null, "electronic_permittivity": 2.75, "ionic_permittivity": null, "refractive_index": 1.66, "principal_refractive_indices": [1.651, 1.663, 1.665], "birefringence": 0.014, "reflectance_below_the_gap": 0.062, "electronic_polarisability_Å3_per_formula_unit": 11.6, "static_permittivity_tensor": null, "electronic_permittivity_tensor": [[2.73, 0, -0.01], [0, 2.77, 0], [-0.01, 0, 2.77]], "born_charges_e": [{"site": "Ca", "mean": 2.54, "tensor": [[2.45, 0, 0.08], [0, 2.41, 0], [-0.21, 0, 2.75]]}, {"site": "Si", "mean": 4.22, "tensor": [[4.36, 0, -0.61], [0, 4.42, 0], [0.55, 0, 3.86]]}, {"site": "P", "mean": 3.58, "tensor": [[3.5, 0, 0.22], [0, 3.74, 0], [-0.17, 0, 3.49]]}, {"site": "O1", "mean": -1.73, "tensor": [[-2.4, 0, -0.76], [0, -1.16, 0], [-0.69, 0, -1.63]]}, {"site": "O2", "mean": -1.59, "tensor": [[-1.59, 0, 0.31], [0, -1.24, 0], [0.39, 0, -1.93]]}, {"site": "O3", "mean": -1.82, "tensor": [[-1.45, -0.67, 0.24], [-0.7, -2.38, 0.37], [0.15, 0.34, -1.62]]}], "infrared_active_frequencies_cm-1": [43, 151, 209, 229, 278, 307, 427, 444, 476, 511, 552, 622, 630, 733, 976, 1013, 1109, 1157], "permittivity_that_each_adds": null, "other_optical_frequencies_cm-1": [152, 207, 245, 258, 319, 427, 496, 527, 558, 588, 688, 944, 1001, 1083, 1235], "highest_polar_longitudinal_frequency_cm-1": 1269}, "structure": {"cell": {"a": 7.652, "b": 4.995, "c": 6.903, "beta": 93.08}, "sites": [["Ca", "2a", 0, 0, 0], ["Si", "2c", 0, 0, 0.5], ["P", "4i", 0.3628, 0, 0.7119], ["O", "4i", 0.2223, 0, 0.5475], ["O", "4i", 0.3015, 0, 0.9148], ["O", "8j", 0.0217, 0.2465, 0.313]], "relaxed_in": "r²SCAN", "starting_structure": "a calculated one from the Open Quantum Materials Database"}, "ground_state": {"method": "r²SCAN", "program": "dft", "energy_above_hull_meV_per_atom": 17, "magnetic_order": "none"}, "notes_on_the_results": {"notes": ["The static permittivity is too unsure to count as a result. It rests on a polar vibration so soft, at 43 cm⁻¹, that a small error in the forces would change it by more than a fifth. As calculated, the static permittivity would be 51.8 along b, and from 7.01 to 7.86 in the plane of a and c, with a mean of 22.2. The polar vibrations' mean frequency, weighted by what each adds and taken over inverse squares, is only roughly 48 cm⁻¹.", "The lowest optical vibration's kinetic energy is 69% Ca and 28% O, and the highest one's 58% O and 42% P.", "The structure's symmetry forbids piezoelectricity."]}, "run_times": {"this_property": ["r²SCAN DFPT Γ-point phonons, permittivity and Born charges with their ground state (12 atoms, 75 k-points, further k-points of its own for the field's response): 18 s on 16 vCPUs (Intel Xeon)."]}}